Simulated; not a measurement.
{"formula": "RbFeP2O7", "space_group": "P2_1/c", "property": "Bader charges", "method": {"name": "r²SCAN+U (U = 2.5 eV on Fe), with Bader's analysis of the density", "program": "our DFT code", "known_error": "In our tests on over 100 crystals, our DFT code's and VASP's mean charges of an element differed by 0.01 e in the median, and by about 0.3 e at most, in perchlorates, where our DFT code's match a calculation with all the electrons."}, "notes": ["Sites are numbered by element in the order of the structure's list, and are given only where an element's atoms differ by 0.05 e or more.", "A Bader charge is not an oxidation state: in a salt it's usually smaller, and in an alloy it also counts how the atoms share the space.", "Our own script averages the atoms' charges, and gives any maximum of the density on a bond between two like atoms of a non-metal or metalloid to those atoms.", "The remaining notes are on the crystal's structure and ground state.", "In our tests on oxides, the gap in r²SCAN with a U missed measured ones by 0.5 eV on average, and was about as often too wide as too narrow.", "r²SCAN+U can choose the wrong magnetic order, or give one to a crystal that really has none."], "values": {"mean_charges_e": {"Rb": 0.9, "Fe": 2.09, "P": 3.88, "O": -1.54}, "charges_of_unlike_sites_e": {"O1": -1.52, "O2": -1.53, "O3": -1.52, "O4": -1.54, "O5": -1.6, "O6": -1.53, "O7": -1.52}, "mean_basin_volumes_Å3": {"Rb": 25.6, "Fe": 7.5, "P": 2.8, "O": 15.7}}, "structure": {"cell": {"a": 7.509, "b": 10.04, "c": 8.317, "beta": 105.71}, "sites": [["Rb", "4e", 0.185, 0.1862, 0.0498], ["Fe", "4e", 0.2373, 0.5996, 0.2595], ["P", "4e", 0.1326, 0.5952, 0.8318], ["P", "4e", 0.4347, 0.6333, 0.6871], ["O", "4e", 0.0036, 0.5039, 0.2731], ["O", "4e", 0.0859, 0.7347, 0.7607], ["O", "4e", 0.149, 0.5869, 0.0152], ["O", "4e", 0.3208, 0.6044, 0.5109], ["O", "4e", 0.3319, 0.5556, 0.8075], ["O", "4e", 0.371, 0.0761, 0.77], ["O", "4e", 0.444, 0.7201, 0.2369]], "relaxed_in": "r²SCAN+U (U = 2.5 eV on Fe)", "starting_structure": "a measured one from the Crystallography Open Database"}, "ground_state": {"method": "r²SCAN+U", "program": "our DFT code", "energy_above_hull_meV_per_atom": 0, "magnetic_order": "antiferromagnetic"}, "run_times": {"this_property": ["Our DFT code, r²SCAN+U single point with Bader charges (44 atoms, 72 k-points, spin-polarised): 2.4 min on 16 vCPUs (AMD EPYC)."]}}